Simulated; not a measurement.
{"material": "CoAl(110) on MoSi₂(101) (molybdenum disilicide structure)", "family": "metal films on silicides and a germanide", "design": {"metal": "CoAl(110)", "substrate": "MoSi2(101)"}, "interface": "CoAl(110) on MoSi₂(101) (molybdenum disilicide structure)", "metal_structure": "caesium chloride", "model": "A clean film on a clean face, at 0 K. It is strained to a common cell with at least six of its atoms to a layer, and never to a smaller one or a multiple of that, even where the two lattices match, so it usually meets the face at many different sites. The work of adhesion is the work to part them, or twice the metal's surface energy if that is less. The contact angle follows from it by the Young–Dupré equation.", "method": "r²SCAN+rVV10 with PAW at 450 eV, in the DFT code. The learned potential PET-MAD searched for the face's reconstruction and the film's placing, and DFT relaxed the lowest that it found, with the ceramic's lower half held and the film's outer layers rigid. There is no dipole correction. Each material's crystal and surface energy, and an insulator's band edges, were calculated once beforehand, and aren't among this design's timed runs.", "check_against_measurements": {"summary": "No measurement of wetting was found for these crystals, so the values are unchecked. On insulating oxides and halides, the same method's changes were 0.73 J/m² off, against 0.84 for predicting none.", "properties": {}}, "warnings": ["The film is perfectly ordered, and none of its elements is let gather at a face. Its contact angle is only formal."], "work_of_adhesion_J_per_m2": 4.11, "work_to_part_J_per_m2": 4.11, "work_to_part_before_sides_relax_J_per_m2": 4.29, "work_to_part_by_PET_MAD_J_per_m2": 3.72, "given_back_as_sides_relax_J_per_m2": {"film": 0.11, "ceramic": 0.06}, "contact_angle_degrees": 57, "metal_surface_energy_J_per_m2": 2.67, "ceramic_surface_energy_mean_of_both_faces_J_per_m2": 2.61, "first_layer_above_highest_ceramic_atom_angstrom": 1.79, "first_layer_to_nearest_ceramic_atom": {"Al–Si": {"least_angstrom": 2.44, "mean_angstrom": 2.55, "film_atoms": 6, "film_atoms_near_the_least": 6, "near_means_within_angstrom": 0.35}, "Al–Mo": {"least_angstrom": 2.86, "mean_angstrom": 2.93, "film_atoms": 6, "film_atoms_near_the_least": 6, "near_means_within_angstrom": 0.35}, "Co–Si": {"least_angstrom": 2.13, "mean_angstrom": 2.22, "film_atoms": 6, "film_atoms_near_the_least": 6, "near_means_within_angstrom": 0.35}, "Co–Mo": {"least_angstrom": 2.96, "mean_angstrom": 3.1, "film_atoms": 6, "film_atoms_near_the_least": 6, "near_means_within_angstrom": 0.35}}, "in_the_top_angstrom_of_a_cell_of_the_bare_face": "1 Si and 1 Mo", "area_angstrom2": 67.5, "film_principal_strains": [0.059, -0.0546], "angle_as_laid_between_film_shortest_in_plane_bond_and_face_shortest_repeat_degrees": 57.7, "k_mesh": [4, 3, 1], "crystals": ["MoSi₂ is indexed in I4/mmm, with a = 3.197 Å, c = 7.811 Å, as DFT relaxed it. It started from the Crystallography Open Database's entry 1010282, which PET-MAD relaxed first.", "CoAl is indexed in Pm-3m, with a = 2.818 Å, as DFT relaxed it. It started from the Materials Project's entry mp-284, which PET-MAD relaxed first."], "structure_relaxed_by_PET_MAD": {"cell_angstrom": [[-7.893, 2.989, 0.0], [-6.777, -5.979, 0.0], [0.0, 0.0, 26.444]], "elements": ["Si", "Si", "Si", "Si", "Si", "Mo", "Mo", "Mo", "Mo", "Mo", "Si", "Si", "Si", "Si", "Si", "Si", "Si", "Si", "Si", "Si", "Mo", "Mo", "Mo", "Mo", "Mo", "Si", "Si", "Si", "Si", "Si", "Si", "Si", "Si", "Si", "Si", "Mo", "Mo", "Mo", "Mo", "Mo", "Si", "Si", "Si", "Si", "Si", "Al", "Al", "Al", "Al", "Al", "Al", "Co", "Co", "Co", "Co", "Co", "Co", "Al", "Al", "Al", "Al", "Al", "Al", "Co", "Co", "Co", "Co", "Co", "Co", "Al", "Al", "Al", "Al", "Al", "Al", "Co", "Co", "Co", "Co", "Co", "Co", "Al", "Al", "Al", "Al", "Al", "Al", "Co", "Co", "Co", "Co", "Co", "Co"], "positions_angstrom": [[-8.937, -1.742, 5.5], [-5.556, -4.731, 5.5], [-10.069, -4.731, 5.5], [-7.804, 1.248, 5.5], [-4.424, -1.742, 5.5], [-6.719, -0.874, 6.389], [-11.231, -0.874, 6.389], [-7.851, -3.863, 6.389], [-5.586, 2.116, 6.389], [-2.206, -0.874, 6.389], [-5.639, -2.992, 7.295], [-10.152, -2.992, 7.295], [-7.887, 2.987, 7.295], [-4.507, -0.002, 7.295], [-9.02, -0.002, 7.295], [-7.888, -2.14, 8.276], [-12.4, -2.14, 8.276], [-9.02, -5.129, 8.276], [-6.755, 0.85, 8.276], [-3.375, -2.14, 8.276], [-5.628, -1.287, 9.281], [-10.141, -1.287, 9.281], [-6.761, -4.276, 9.281], [-4.496, 1.703, 9.281], [-9.009, 1.703, 9.281], [-7.893, -0.428, 10.285], [-4.519, -3.425, 10.302], [-9.025, -3.41, 10.304], [-6.761, 2.56, 10.284], [-3.382, -0.428, 10.303], [-6.721, -2.56, 11.248], [-11.248, -2.598, 11.248], [-1.082, 0.444, 11.23], [-5.592, 0.409, 11.246], [-10.131, 0.384, 11.23], [-9.02, -1.688, 12.216], [-5.655, -4.718, 12.215], [-3.362, 1.274, 12.246], [-7.898, 1.282, 12.184], [-4.495, -1.718, 12.247], [-6.807, -0.767, 13.121], [-11.346, -0.953, 13.091], [-7.882, -3.729, 13.09], [-5.724, 2.094, 13.122], [-2.224, -0.867, 12.956], [-8.218, 2.848, 14.705], [-12.169, 4.325, 14.963], [-13.115, 1.828, 14.963], [-9.174, 0.318, 14.704], [-14.026, -0.661, 14.891], [-17.98, 0.815, 14.892], [-10.751, 2.36, 14.981], [-14.647, 3.836, 14.887], [-15.602, 1.271, 14.939], [-11.635, -0.088, 15.051], [-16.569, -1.197, 15.049], [-12.548, -2.579, 14.941], [-10.272, 3.586, 16.996], [-6.337, 2.118, 16.925], [-15.176, 2.607, 16.925], [-11.205, 1.126, 16.997], [-16.109, 0.108, 16.975], [-12.157, -1.372, 16.976], [-8.765, 1.608, 16.875], [-12.742, 3.115, 16.955], [-13.673, 0.612, 16.947], [-9.707, -0.868, 16.916], [-14.607, -1.891, 16.916], [-18.559, -0.373, 16.947], [-8.313, 2.861, 18.952], [-12.26, 4.356, 18.952], [-13.203, 1.864, 18.952], [-9.257, 0.37, 18.952], [-14.147, -0.627, 18.952], [-18.093, 0.868, 18.952], [-10.758, 2.363, 18.952], [-14.704, 3.857, 18.952], [-15.648, 1.366, 18.952], [-11.702, -0.129, 18.952], [-16.592, -1.125, 18.952], [-12.645, -2.62, 18.952], [-10.286, 3.608, 20.944], [-6.34, 2.114, 20.944], [-15.176, 2.612, 20.944], [-11.23, 1.117, 20.944], [-16.12, 0.12, 20.944], [-12.173, -1.374, 20.944], [-8.785, 1.615, 20.944], [-12.731, 3.11, 20.944], [-13.675, 0.619, 20.944], [-9.728, -0.876, 20.944], [-14.618, -1.872, 20.944], [-18.565, -0.378, 20.944]]}, "structure_relaxed_by_DFT": {"cell_angstrom": [[-7.893, 2.989, 0.0], [-6.777, -5.979, 0.0], [0.0, 0.0, 26.444]], "elements": ["Si", "Si", "Si", "Si", "Si", "Mo", "Mo", "Mo", "Mo", "Mo", "Si", "Si", "Si", "Si", "Si", "Si", "Si", "Si", "Si", "Si", "Mo", "Mo", "Mo", "Mo", "Mo", "Si", "Si", "Si", "Si", "Si", "Si", "Si", "Si", "Si", "Si", "Mo", "Mo", "Mo", "Mo", "Mo", "Si", "Si", "Si", "Si", "Si", "Al", "Al", "Al", "Al", "Al", "Al", "Co", "Co", "Co", "Co", "Co", "Co", "Al", "Al", "Al", "Al", "Al", "Al", "Co", "Co", "Co", "Co", "Co", "Co", "Al", "Al", "Al", "Al", "Al", "Al", "Co", "Co", "Co", "Co", "Co", "Co", "Al", "Al", "Al", "Al", "Al", "Al", "Co", "Co", "Co", "Co", "Co", "Co"], "positions_angstrom": [[-8.937, -1.742, 5.5], [-5.556, -4.731, 5.5], [-10.069, -4.731, 5.5], [-7.804, 1.248, 5.5], [-4.424, -1.742, 5.5], [-6.719, -0.874, 6.389], [-11.231, -0.874, 6.389], [-7.851, -3.863, 6.389], [-5.586, 2.116, 6.389], [-2.206, -0.874, 6.389], [-5.639, -2.992, 7.295], [-10.152, -2.992, 7.295], [-7.887, 2.987, 7.295], [-4.507, -0.002, 7.295], [-9.02, -0.002, 7.295], [-7.888, -2.14, 8.276], [-12.4, -2.14, 8.276], [-9.02, -5.129, 8.276], [-6.755, 0.85, 8.276], [-3.375, -2.14, 8.276], [-5.628, -1.287, 9.281], [-10.141, -1.287, 9.281], [-6.761, -4.276, 9.281], [-4.496, 1.703, 9.281], [-9.009, 1.703, 9.281], [-7.89, -0.428, 10.27], [-4.514, -3.429, 10.289], [-9.019, -3.411, 10.288], [-6.759, 2.557, 10.27], [-3.376, -0.431, 10.284], [-6.719, -2.542, 11.25], [-11.259, -2.615, 11.25], [-1.089, 0.45, 11.229], [-5.596, 0.409, 11.255], [-10.14, 0.383, 11.229], [-9.033, -1.693, 12.197], [-5.662, -4.707, 12.197], [-3.371, 1.269, 12.24], [-7.909, 1.285, 12.168], [-4.499, -1.709, 12.24], [-6.839, -0.768, 13.102], [-11.348, -0.93, 13.043], [-7.902, -3.746, 13.043], [-5.747, 2.114, 13.102], [-2.228, -0.866, 12.927], [-8.224, 2.848, 14.716], [-12.215, 4.344, 14.932], [-13.162, 1.845, 14.932], [-9.181, 0.321, 14.716], [-14.064, -0.646, 14.866], [-18.018, 0.829, 14.866], [-10.794, 2.376, 14.928], [-14.664, 3.843, 14.872], [-15.637, 1.277, 14.924], [-11.672, -0.064, 14.994], [-16.612, -1.192, 14.994], [-12.577, -2.559, 14.924], [-10.299, 3.597, 16.949], [-6.363, 2.13, 16.889], [-15.204, 2.616, 16.889], [-11.231, 1.135, 16.95], [-16.137, 0.113, 16.934], [-12.18, -1.356, 16.934], [-8.799, 1.621, 16.848], [-12.768, 3.125, 16.92], [-13.703, 0.62, 16.916], [-9.737, -0.857, 16.885], [-14.637, -1.88, 16.886], [-18.586, -0.359, 16.916], [-8.337, 2.871, 18.92], [-12.284, 4.365, 18.92], [-13.227, 1.874, 18.92], [-9.281, 0.379, 18.92], [-14.171, -0.617, 18.92], [-18.117, 0.878, 18.92], [-10.782, 2.372, 18.92], [-14.729, 3.867, 18.92], [-15.672, 1.376, 18.92], [-11.726, -0.119, 18.92], [-16.616, -1.115, 18.92], [-12.669, -2.61, 18.92], [-10.31, 3.618, 20.912], [-6.364, 2.123, 20.912], [-15.2, 2.622, 20.912], [-11.254, 1.127, 20.912], [-16.144, 0.13, 20.912], [-12.198, -1.364, 20.912], [-8.809, 1.625, 20.912], [-12.755, 3.12, 20.912], [-13.699, 0.628, 20.912], [-9.752, -0.866, 20.912], [-14.642, -1.863, 20.912], [-18.589, -0.368, 20.912]]}, "run_times": ["search of a film's placings with PET-MAD (93 atoms): 41 s on 16 vCPUs (Intel Xeon).", "r²SCAN+rVV10 relaxation of a slab, 5 runs (45 to 93 atoms): 63 to 373 s each on 16 vCPUs (AMD EPYC, Intel Xeon)."]}